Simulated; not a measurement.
{"formula": "Y5Si3", "space_group": "P6_3/mcm", "property": "an error bar on a formation energy", "method": {"name": "BEEF-vdW's ensemble, starting from the crystal as relaxed in r²SCAN", "program": "VASP 6.6.1", "settings": {"compare": "elements"}, "run_in": "BEEF-vdW", "as_run": ["Energies in BEEF-vdW, by VASP. Each spread is one standard deviation over its ensemble of functionals, with the structures and densities held.", "The crystal was relaxed again in BEEF-vdW, and its volume fell by 0.9%."], "by_quantity": ["formation energy: BEEF-vdW, with its ensemble's spread"], "in_general": "The crystal, its elements and competing phases are relaxed in BEEF-vdW, which has an ensemble of variants (Wellendorff et al., 2012). All variants are GGAs with the same dispersion, so their spread misses shared errors. Of our 124 nonmagnetic compounds, 65% had a measured enthalpy within one spread. BEEF-vdW's formation enthalpies averaged 0.18 eV per atom too shallow for insulators, 0.12 for carbides, nitrides and borides, and about right for intermetallics. VASP gives the energies, their parts, forces and stresses, and ASE makes the ensemble's members from the parts. Our own scripts step the structures to their minima, take differences between phases, and work out the members' spread and shares."}, "notes": ["Energies in BEEF-vdW, by VASP. Each spread is one standard deviation over its ensemble of functionals, with the structures and densities held.", "It wasn't set against any competing phase."], "structure": {"cell": {"a": 8.455, "c": 6.399}, "sites": [["Y", "4d", "1/3", "2/3", 0], ["Y", "6g", 0.2436, 0, 0.25], ["Si", "6g", 0.6062, 0, 0.25]], "relaxed_in": "r²SCAN", "starting_structure": "a calculated one from the Materials Project"}, "values": {"formation_energy_in_BEEF-vdW_in_eV_per_atom": -0.716, "spread_of_the_formation_energy_over_BEEF-vdW's_ensemble_in_eV_per_atom": 0.106}, "notes_on_the_results": {"notes": ["The crystal was relaxed again in BEEF-vdW, and its volume fell by 0.9%.", "Formation energy: −0.716 eV per atom, with a spread of 0.106, from hcp Y (space group P6_3/mmc) and Si (space group Fd-3m)."], "on_the_method": {"uncertainty_of_the_calculation": {"formation energy": "0.11 eV per atom"}}}, "run_times": {"this_calculation": ["VASP, BEEF-vdW single point, 2 runs (16 atoms): 46 s (3×3×3 k-mesh, light settings) and 3.5 min (175 k-points) on 32 vCPUs (AMD EPYC).", "The learned potential PET-OMat, finite-difference Hessian to precondition DFT's relaxation (16 atoms): 9 s on 4 vCPUs (AMD EPYC).", "VASP, BEEF-vdW relaxation (16 atoms, 80 k-points, 4 steps): 3.6 min on 32 vCPUs (Intel Xeon).", "VASP, BEEF-vdW single point with its error ensemble (16 atoms, 175 k-points): 3.5 min on 32 vCPUs (AMD EPYC).", "VASP, BEEF-vdW single point with its error ensemble, 2 runs (2 atoms): 25 s (8×8×8 k-mesh) and 35 s (2,250 k-points) on 16 vCPUs.", "Together these used 6.4 vCPU-hours."]}}